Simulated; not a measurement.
{"title": "Cl* + H* → HCl(g), at neighbouring atoms of two dimers in one row (Ge–Cl and Ge–H) on Si₀.₇₅Ge₀.₂₅(001)-2×1, strained to the lattice of Si (−1.0%)", "sort": "recombinative desorption", "process": "epitaxy on Si₀.₇₅Ge₀.₂₅ from the vapour, or its doping, pretreatment or contamination", "equation": "Cl* + H* → HCl(g)", "surface": "Si₀.₇₅Ge₀.₂₅(001)-2×1, strained to the lattice of Si (−1.0%): rows of dimers, eight to a cell. It is clean but for the reacting site. The site is neighbouring atoms of two dimers in one row (Ge and Ge), of which the first bears Cl and the second H. In the equation, * marks a group on the surface.", "series": [{"series": "recombinative desorption, as the crystal changes (reaction: Cl* + H* → HCl(g); face: (001)-2×1; cover of the other sites: none; strain: that of growth on Si; at neighbouring atoms of two dimers in one row (Ge–Cl and Ge–H))", "what_changes": "the crystal", "here": "Si₀.₇₅Ge₀.₂₅"}, {"series": "recombinative desorption, as the site's atoms change (reaction: Cl* + H* → HCl(g); crystal: Si₀.₇₅Ge₀.₂₅; face: (001)-2×1; cover of the other sites: none; site: neighbouring atoms of two dimers in one row; strain: that of growth on Si)", "what_changes": "the site's atoms", "here": "at neighbouring atoms of two dimers in one row (Ge–Cl and Ge–H)"}, {"series": "recombinative desorption, as the reaction changes (crystal: Si₀.₇₅Ge₀.₂₅; face: (001)-2×1; cover of the other sites: none; site: neighbouring atoms of two dimers in one row; site's atoms: Ge and Ge; strain: that of growth on Si)", "what_changes": "the reaction", "here": "Cl* + H* → HCl(g), at neighbouring atoms of two dimers in one row (Ge–Cl and Ge–H)"}, {"series": "recombinative desorption, as the site changes (reaction: Cl* + H* → HCl(g); crystal: Si₀.₇₅Ge₀.₂₅; face: (001)-2×1; cover of the other sites: none; site's atoms: Ge and Ge; strain: that of growth on Si)", "what_changes": "the site", "here": "at neighbouring atoms of two dimers in one row (Ge–Cl and Ge–H)"}, {"series": "recombinative desorption, as the cover of the other sites changes (reaction: Cl* + H* → HCl(g); crystal: Si₀.₇₅Ge₀.₂₅; face: (001)-2×1; strain: that of growth on Si; at neighbouring atoms of two dimers in one row (Ge–Cl and Ge–H))", "what_changes": "the cover of the other sites", "here": "none"}], "method": {"slab": "The slab has 7 atomic layers, and was built, before its strain, at the weighted mean of the r²SCAN+rVV10 lattice constants of Si and Ge. Its atoms are in one fixed random arrangement, apart from the site's, and other arrangements would give other values. Its lowest two layers are held, as is the underside's ending of H. The top's reconstruction and cover were chosen, and weren't tested against others. For this record DFT relaxed all but the 64 held atoms of the slab's 146 (Ge₃₀Si₈₂H₃₃Cl), in a periodic cell of 15.37 by 15.37 Å at 90° (2.36 nm²) that is 25 Å high.", "dft": "Plane-wave PAW DFT in our DFT code, with a cutoff of 510 eV (around which the plane waves fade out), the single k-point (0.25, 0.25), Gaussian smearing of 0.02 eV and a dipole correction. Each gas is one molecule in a box, at the same cutoff. Structures were converged on r²SCAN+rVV10's own forces, to 0.03 eV/Å unless a doubt says otherwise, by our optimiser, in which a learned potential only chooses the next point. Each energy is then a single point with a search for lower electronic states, magnetic ones included. The values in HSE06-D3(BJ), rev-vdW-DF2 and RPBE are such single points on r²SCAN+rVV10's structures, and not those methods' own minima or saddles. RPBE has no dispersion term, so can put a state that dispersion binds, as it does a large adsorbed molecule, far too high.", "search": "Paths were searched with the potential PET-MAD (PET-MAD-S 1.6, learned from r²SCAN without spin), with D3(BJ) added. From 1 choice of reacting atoms it relaxed 95 poses with the bonds half made, tried to climb from 1 of them to saddles, and drove the bonds from 10 other starts, and found 11 paths, repeats included. One of the lowest paths was then tried in DFT. Each saddle has a negative curvature in DFT, and was followed down on both sides. A lower path, or another reaction altogether, may exist.", "zero_point_terms": "They are harmonic, from the vibrations of 9 atoms at and around the reacting bonds, with all the others held. Each is for r²SCAN+rVV10's own states, and needn't suit a method whose value is between others."}, "known_errors": ["This sort of step missed our check against measurements. Against 6 measured barriers to the desorption of H₂ from Si, Ge and diamond, and of HCl and HBr from Ge, with zero-point terms added and the lowest of our mechanisms for each, r²SCAN+rVV10 was off by 0.33 eV on average (15% of their mean size), and too high in 4. On the same structures the error was 0.34 eV (15%) in HSE06-D3(BJ), 0.43 eV (19%) in rev-vdW-DF2, 0.49 eV (21%) in RPBE. Of 8 differences over 0.3 eV between those cases, r²SCAN+rVV10 had the right sign in 8, and was off by 0.63 eV (39%) on average. Most of the references rest on desorption peaks with an assumed prefactor, and are uncertain by about 15%. The largest misses, on diamond, are each for one mechanism. ", "In 94 random steps of this kind, a second search with two to four times the tries found a path more than 0.1 eV lower, or one with no barrier, in 6, where barriers averaged 1.0 eV. Six slower ones hadn't ended, and neither search can find a mechanism that wasn't among its routes.", "On our structures, mostly of non-metals, VASP's single points repeated 133 of r²SCAN+rVV10's barriers to 0.008 eV on average (1% of their mean size), and 159 reaction energies to 0.012 eV (1%). A finer k-mesh moved such values by under 0.01 eV on average (under 1%), and by 0.17 eV at most.", "Energies are electronic ones, extrapolated to no smearing, with no zero-point, thermal or entropy terms and no spin–orbit coupling. They hold for this slab and coverage, and the slab's size wasn't varied for this case."], "doubts": ["Some of these results are doubtful; see the notes after them."], "reacting_bonds": {"site_and_mechanism": "the two groups join and leave", "bonds_to_form": ["Cl146–H145"], "bonds_to_break": ["Ge15–H145"], "bonds_free_to_break_or_stay": ["Ge11–Cl146"]}, "outcome": "One saddle was found on the path. The path's largest rise is from the surface before the step to the products apart.", "values": [{"quantity": "barrier", "definition": "The energy of the saddle less that of the surface before the step.", "eV": {"r²SCAN+rVV10": 1.41, "HSE06-D3(BJ)": 1.33, "rev-vdW-DF2": 1.17, "RPBE": 1.13}, "agreement": "The slab's 3 methods with dispersion span 0.24 eV, or 17% of r²SCAN+rVV10's value.", "zero_point_term_to_add_eV": {"r²SCAN+rVV10": -0.03}}, {"quantity": "reverse barrier", "definition": "The energy of the saddle less that of the path's end.", "eV": {"r²SCAN+rVV10": 0.1, "HSE06-D3(BJ)": 0.12, "rev-vdW-DF2": 0.14, "RPBE": 0.1}, "agreement": "The slab's 3 methods with dispersion span 0.04 eV.", "zero_point_term_to_add_eV": {"r²SCAN+rVV10": 0.01}}, {"quantity": "largest rise", "definition": "Each method's own largest rise from one state to a later one, between the reactants and the products, among the states that it calculated. In r²SCAN+rVV10 it's from the surface before the step to the products apart.", "eV": {"r²SCAN+rVV10": 1.74, "HSE06-D3(BJ)": 1.68, "rev-vdW-DF2": 1.45, "RPBE": 1.13}, "agreement": "The slab's 3 methods with dispersion span 0.29 eV, or 17% of r²SCAN+rVV10's value.", "zero_point_term_to_add_eV": {"r²SCAN+rVV10": -0.06}}, {"quantity": "reaction energy", "definition": "The energy of the products apart less that of the surface before the step. It's negative where the step releases energy. The surface after is the lowest of 3 relaxed forms.", "eV": {"r²SCAN+rVV10": 1.74, "HSE06-D3(BJ)": 1.68, "rev-vdW-DF2": 1.45, "RPBE": 1.1}, "agreement": "The slab's 3 methods with dispersion agree on the sign, and span 0.29 eV, or 17% of r²SCAN+rVV10's value. RPBE, without dispersion, has the same sign as r²SCAN+rVV10.", "zero_point_term_to_add_eV": {"r²SCAN+rVV10": -0.06}}, {"quantity": "reaction energy before anything leaves", "definition": "The energy of the path's end less that of the surface before the step.", "eV": {"r²SCAN+rVV10": 1.31, "HSE06-D3(BJ)": 1.21, "rev-vdW-DF2": 1.04, "RPBE": 1.03}, "agreement": "The slab's 3 methods with dispersion agree on the sign, and span 0.27 eV, or 21% of r²SCAN+rVV10's value. RPBE, without dispersion, has the same sign as r²SCAN+rVV10.", "zero_point_term_to_add_eV": {"r²SCAN+rVV10": -0.04}}, {"quantity": "desorption energy of what leaves", "definition": "The energy of the products apart less that of the path's end. It includes the surface's relaxation afterwards, and no barrier to it was searched for.", "eV": {"r²SCAN+rVV10": 0.43, "HSE06-D3(BJ)": 0.47, "rev-vdW-DF2": 0.42, "RPBE": 0.07}, "agreement": "The slab's 3 methods with dispersion agree on the sign, and span 0.05 eV, or 12% of r²SCAN+rVV10's value. RPBE, without dispersion, has the same sign as r²SCAN+rVV10.", "zero_point_term_to_add_eV": {"r²SCAN+rVV10": -0.02}}], "rate_constants": {"about": "log₁₀ of rates in s⁻¹ over one saddle at one site, by harmonic transition-state theory. Each takes its method's energies, and r²SCAN+rVV10's quantum vibrations of the atoms that the zero-point terms cover, with those under 50 cm⁻¹ raised to that. The spread is that of the methods with dispersion. It isn't the whole error, since tunnelling, other paths, anharmonic motion and the other atoms' entropy are left out. None is given where a barrier is too low for the theory, or from a molecule that the method binds by under 3kT. They haven't been checked against measurements, and aren't rates of growth or etching.", "tables": [{"of": "From the surface before the step over the saddle. The products lie above this saddle, so the whole step can be far slower.", "rates": [{"celsius": 400, "log10_per_second": {"r²SCAN+rVV10": 3.7, "HSE06-D3(BJ)": 4.3, "rev-vdW-DF2": 5.5, "RPBE": 5.9}, "spread_in_decades": 1.8}, {"celsius": 600, "log10_per_second": {"r²SCAN+rVV10": 6.2, "HSE06-D3(BJ)": 6.7, "rev-vdW-DF2": 7.6, "RPBE": 7.8}, "spread_in_decades": 1.4}, {"celsius": 800, "log10_per_second": {"r²SCAN+rVV10": 7.7, "HSE06-D3(BJ)": 8.1, "rev-vdW-DF2": 8.9, "RPBE": 9.1}, "spread_in_decades": 1.2}, {"celsius": 1000, "log10_per_second": {"r²SCAN+rVV10": 8.8, "HSE06-D3(BJ)": 9.1, "rev-vdW-DF2": 9.8, "RPBE": 9.9}, "spread_in_decades": 1.0}]}, {"of": "Backwards from the path's end over the saddle. The molecule can desorb instead, so this doesn't rank gases by how readily they react.", "rates": [{"celsius": 400, "log10_per_second": {"r²SCAN+rVV10": 12.1, "HSE06-D3(BJ)": 12.0, "rev-vdW-DF2": 11.8, "RPBE": null}, "spread_in_decades": 0.3}, {"celsius": 600, "log10_per_second": {"r²SCAN+rVV10": null, "HSE06-D3(BJ)": 12.2, "rev-vdW-DF2": 12.1, "RPBE": null}}, {"celsius": 800, "log10_per_second": {"r²SCAN+rVV10": null, "HSE06-D3(BJ)": 12.4, "rev-vdW-DF2": 12.3, "RPBE": null}}, {"celsius": 1000, "log10_per_second": {"r²SCAN+rVV10": null, "HSE06-D3(BJ)": 12.5, "rev-vdW-DF2": 12.5, "RPBE": null}}]}]}, "notes": ["HSE06-D3(BJ)'s values are less sure, since the program warned of the surface before the step, the saddle, the path's end and the surface after the step (dispersion reference change)."], "states": {"about": "All of these are r²SCAN+rVV10's, unless a key names another method. An atom's number is its place in the cell, and a bonded neighbour is any atom within about 1.3 times the sum of the covalent radii, which at a saddle can be a mere contact. Energies count from the surface before the step, with any arriving gas far away. An imaginary wavenumber is from DFT's curvature along a direction that the optimiser's model gave, so its size is a lower limit. Stiff vibrations are the harmonic ones above 1300 cm⁻¹, of the atoms around the reacting bonds alone. Bader's charges are left out where their basins were doubtful, and on a slab with covalent bonds between like atoms, where their signs can mislead. Löwdin's are on another scale, and are too positive by the electrons that their orbitals miss, as their mean shows. A slab's gap and edges are those of the whole thin slab at its k-points, surface states and underside included, so they aren't the material's own. Those points omit Γ, so they can overstate even the slab's gap, and serve only to compare states. Where a molecule has no bound empty level, its LUMO is a state of its box. The dipole is the whole cell's, and is positive where its positive end is on top.", "in_order": [{"state": "the surface before the step", "is": "a minimum", "energy_eV": 0.0, "lengths_Å": {"Cl146–H145": 3.84, "Ge15–H145": 1.53, "Ge11–Cl146": 2.2}, "stiff_vibrations_per_cm": [2098], "bonded_neighbours_Å": {"Ge11": "Cl146 2.20, Si27 2.38, Ge23 2.44, Ge12 2.56", "Ge15": "H145 1.53, Si27 2.38, Si31 2.38, Si16 2.42", "H145": "Ge15 1.53", "Cl146": "Ge11 2.20"}, "loewdin_charges_e": {"Ge11": 0.28, "Ge15": 0.06, "H145": 0.01, "Cl146": -0.28, "mean of all atoms": 0.04}, "gap_eV": {"r²SCAN+rVV10": 0.72, "HSE06-D3(BJ)": 1.09}, "band_edges_from_the_vacuum_eV": {"r²SCAN+rVV10": {"highest_filled": -5.46, "lowest_empty": -4.74}, "HSE06-D3(BJ)": {"highest_filled": -5.61, "lowest_empty": -4.52}}, "dipole_e_Å": -0.42}, {"state": "the path's start", "is": "a minimum", "energy_eV": 0.0, "lengths_Å": {"Cl146–H145": 3.84, "Ge15–H145": 1.53, "Ge11–Cl146": 2.2}}, {"state": "the saddle", "is": "a saddle", "energy_eV": 1.41, "lengths_Å": {"Cl146–H145": 1.29, "Ge15–H145": 3.58, "Ge11–Cl146": 2.85}, "angles_deg": {"Ge15–H145–Cl146": 114, "Ge11–Cl146–H145": 93}, "imaginary_wavenumber_per_cm": 216, "stiff_vibrations_per_cm": [2892], "bonded_neighbours_Å": {"Ge11": "Si27 2.37, Ge23 2.42, Ge12 2.52", "Ge15": "Si16 2.44, Si27 2.45, Si31 2.46", "H145": "Cl146 1.29", "Cl146": "H145 1.29"}, "loewdin_charges_e": {"Ge11": 0.19, "Ge15": -0.21, "H145": 0.28, "Cl146": -0.06, "mean of all atoms": 0.04}, "gap_eV": {"r²SCAN+rVV10": 0.74, "HSE06-D3(BJ)": 1.12}, "dipole_e_Å": -0.1}, {"state": "the path's end", "is": "a minimum", "energy_eV": 1.31, "lengths_Å": {"Cl146–H145": 1.34, "Ge15–H145": 4.93, "Ge11–Cl146": 3.0}, "stiff_vibrations_per_cm": [2054], "bonded_neighbours_Å": {"Ge11": "Si27 2.36, Ge23 2.41, Ge12 2.55", "Ge15": "Si16 2.44, Si27 2.45, Si31 2.46", "H145": "Cl146 1.34", "Cl146": "H145 1.34"}, "loewdin_charges_e": {"Ge11": 0.22, "Ge15": -0.17, "H145": 0.21, "Cl146": -0.15, "mean of all atoms": 0.04}, "gap_eV": {"r²SCAN+rVV10": 0.71, "HSE06-D3(BJ)": 1.09}, "dipole_e_Å": -0.27}, {"state": "the surface after the step", "is": "a minimum", "bonded_neighbours_Å": {"Ge11": "Si27 2.36, Ge23 2.41, Ge12 2.50", "Ge15": "Si16 2.44, Si27 2.45, Si31 2.46"}, "loewdin_charges_e": {"Ge11": 0.2, "Ge15": -0.17, "mean of all atoms": 0.04}, "gap_eV": {"r²SCAN+rVV10": 0.72, "HSE06-D3(BJ)": 1.1}, "band_edges_from_the_vacuum_eV": {"r²SCAN+rVV10": {"highest_filled": -5.32, "lowest_empty": -4.59}, "HSE06-D3(BJ)": {"highest_filled": -5.46, "lowest_empty": -4.36}}, "dipole_e_Å": -0.22}, {"state": "the leaving gas", "is": "a molecule of HCl", "lengths_Å": {"Cl146–H145": 1.28}, "stiff_vibrations_per_cm": [2974], "bonded_neighbours_Å": {"H145": "Cl146 1.28", "Cl146": "H145 1.28"}, "loewdin_charges_e": {"H145": 0.28, "Cl146": -0.19, "mean of all atoms": 0.05}, "homo_lumo_gap_eV": {"r²SCAN+rVV10": 7.77, "HSE06-D3(BJ)": 8.29}}]}, "structures": {"about": "Positions in Å of the reacting groups and the atoms that hold them, with the vacuum along +z. The slab is periodic in its plane, so two bonded atoms may be printed a cell apart. The minima and saddles are r²SCAN+rVV10's.", "the path's start": "Ge11 8.51 7.71 15.20; Ge12 11.04 7.68 15.60; Ge15 8.38 11.54 15.14; Si16 10.76 11.50 14.68; Ge23 7.80 5.70 14.02; Si27 7.80 9.59 13.92; Si31 7.77 13.46 13.87; H145 8.03 11.58 16.63; Cl146 7.46 7.82 17.13", "the saddle": "Ge11 8.64 7.74 14.86; Ge12 11.05 7.69 15.59; Ge15 8.26 11.56 15.55; Si16 10.55 11.50 14.70; Ge23 7.78 5.65 13.99; Si27 7.83 9.77 13.93; Si31 7.80 13.35 13.93; H145 6.49 8.79 16.98; Cl146 7.25 7.82 17.35", "the path's end": "Ge11 8.58 7.74 14.86; Ge12 11.01 7.69 15.61; Ge15 8.26 11.55 15.55; Si16 10.54 11.50 14.70; Ge23 7.78 5.64 13.98; Si27 7.82 9.77 13.93; Si31 7.80 13.34 13.93; H145 5.29 7.73 16.50; Cl146 6.52 7.79 17.04"}, "notes_on_the_results": {"doubts": ["At the saddle none of the step's own bonds is clearly forming or breaking: each is either well beyond a bond's length or little changed by the unstable mode, in which H145 moves most. So it's either a very loose saddle or that of another motion on the way, such as a group's turning. Values that rest on it are this path's, and a better path may lie lower."]}, "run_times": ["relaxations with the learned potential PET-MAD and D3(BJ) (146 atoms): 46 s on 8 vCPUs (Intel Xeon).", "r²SCAN+rVV10 relaxation in our DFT code, with the learned potential PET-MAD choosing the steps, 8 runs (144 to 148 atoms): 77 to 277 s each on 16 vCPUs (AMD EPYC).", "r²SCAN+rVV10 single point in our DFT code, with a search for lower electronic states, 10 runs (144 to 146 atoms): 241 to 725 s each on 16 vCPUs (AMD EPYC, Intel Xeon).", "search for the step's paths with the learned potential PET-MAD and D3(BJ) (146 atoms): 937 s on 16 vCPUs (AMD EPYC).", "r²SCAN+rVV10 search for saddles and their ends in our DFT code, with the learned potential PET-MAD choosing the steps (146 atoms): 1,251 s on 16 vCPUs (AMD EPYC).", "r²SCAN+rVV10 relaxation of a molecule in our DFT code, with the learned potential PET-MAD choosing the steps (2 atoms): 44 s on 8 vCPUs (Intel Xeon).", "r²SCAN+rVV10 single point of a molecule in our DFT code, with a search for lower electronic states (2 atoms): 27 s on 8 vCPUs (AMD EPYC).", "rev-vdW-DF2 single point of a molecule in our DFT code, with a search for lower electronic states (2 atoms): 34 s on 8 vCPUs (Intel Xeon).", "RPBE single point of a molecule in our DFT code, with a search for lower electronic states (2 atoms): 16 s on 8 vCPUs (Intel Xeon).", "HSE06-D3(BJ) single point of a molecule in our DFT code, with a search for lower electronic states (2 atoms): 27 s on 8 vCPUs (Intel Xeon).", "rev-vdW-DF2 single point in our DFT code, with a search for lower electronic states (146 atoms): 127 s on 16 vCPUs (AMD EPYC).", "RPBE single point in our DFT code, with a search for lower electronic states (146 atoms): 129 s on 16 vCPUs (AMD EPYC).", "HSE06-D3(BJ) single point in our DFT code, with a search for lower electronic states (146 atoms): 29 s on one H200.", "rev-vdW-DF2 single points on 3 structures in our DFT code, with a search for lower electronic states (146 atoms): 354 s on 16 vCPUs (AMD EPYC).", "RPBE single points on 3 structures in our DFT code, with a search for lower electronic states (146 atoms): 296 s on 16 vCPUs (AMD EPYC).", "HSE06-D3(BJ) single points on 3 structures in our DFT code, with a search for lower electronic states (146 atoms): 78 s on one H200.", "r²SCAN+rVV10 force constants by finite differences in our DFT code, 4 runs (144 to 146 atoms): 804 to 990 s each on 16 vCPUs (AMD EPYC).", "r²SCAN+rVV10 force constants by finite differences in our DFT code (2 atoms): 70 s on 8 vCPUs (Intel Xeon)."]}